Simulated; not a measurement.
{"formula": "BiSbTe3", "space_group": "R3m", "property": "Raman spectrum", "method": {"name": "harmonic modes at Γ, from force constants by displacements in r²SCAN+rVV10, and Born charges and Raman tensors by perturbation theory in r²SCAN, with Placzek's formula for a powder's areas at 532 nm and 300 K, off resonance", "program": "The DFT code, with our own scripts for the modes, their symmetries and their areas", "known_error": "In our tests on 40 insulators, half of 110 measured Raman lines were met within 1.4%, and nine in ten within 7%."}, "notes": ["Strongest means of largest area. Widths aren't calculated, and a narrow line may stand taller.", "Only a few kinds of bond are examined in naming a mode's motion, so it may also stretch others.", "Polar modes are given at their transverse frequencies, with only the Raman area that is scattered within about 15 cm⁻¹ of those. Their longitudinal and oblique waves scatter at other frequencies, and are left out of the lines, the total and the shares.", "The vibrations are calculated without spin–orbit coupling, which can shift them with such heavy atoms.", "The remaining notes are on the crystal's structure and ground state.", "Without spin–orbit coupling, the gap in r²SCAN+rVV10 of a compound of Pb, Bi or Po can be far wider than the real one, as it is in PbTe and Bi₂Te₃.", "With spin–orbit coupling a gap in r²SCAN+rVV10 is usually too narrow, so it needn't be nearer the real one than the gap without."], "caution": "Some of these results are doubtful; see the notes after them.", "structure": {"cell": {"a": 4.338, "c": 31.251}, "sites": [["Bi", "3a", 0, 0, 0], ["Sb", "3a", 0, 0, 0.2046], ["Te", "3a", 0, 0, 0.3893], ["Te", "3a", 0, 0, 0.6006], ["Te", "3a", 0, 0, 0.8181]], "relaxed_in": "r²SCAN+rVV10", "starting_structure": "a calculated one from the Materials Project"}, "values": {"lines_allowed_by_symmetry": 8, "strongest_line_cm-1": null, "strongest_line_percent_of_area": null, "strongest_line_efficiency_1e-9_per_cm_per_sr": null, "total_efficiency_1e-9_per_cm_per_sr": null, "lines": [{"frequency_cm-1": 42, "symmetry": "E", "area_percent_of_strongest": null, "kinetic_energy_and_motion": "Te 36%, Bi 36%, Sb 29%"}, {"frequency_cm-1": 64, "symmetry": "E", "area_percent_of_strongest": null, "kinetic_energy_and_motion": "Te 47%, Sb 34%, Bi 19%; stretches Sb–Te and Bi–Te"}, {"frequency_cm-1": 66, "symmetry": "A1", "area_percent_of_strongest": null, "kinetic_energy_and_motion": "Te 56%, Bi 24%, Sb 20%"}, {"frequency_cm-1": 102, "symmetry": "E", "area_percent_of_strongest": null, "kinetic_energy_and_motion": "Te 98%"}, {"frequency_cm-1": 111, "symmetry": "A1", "area_percent_of_strongest": null, "kinetic_energy_and_motion": "Te 96%; stretches Bi–Te and Sb–Te"}, {"frequency_cm-1": 111, "symmetry": "E", "area_percent_of_strongest": null, "kinetic_energy_and_motion": "Te 66%, Sb 19%; stretches Sb–Te and Bi–Te"}, {"frequency_cm-1": 141, "symmetry": "A1", "area_percent_of_strongest": null, "kinetic_energy_and_motion": "Te 56%, Bi 40%; stretches Bi–Te"}, {"frequency_cm-1": 164, "symmetry": "A1", "area_percent_of_strongest": null, "kinetic_energy_and_motion": "Sb 57%, Te 39%; stretches Sb–Te"}], "optical_modes_by_where_symmetry_allows_them": {"Raman and infrared": "4A1 + 4E"}, "mean_electronic_permittivity": 29.45}, "ground_state": {"method": "r²SCAN+rVV10", "program": "dft", "energy_above_hull_meV_per_atom": 2, "magnetic_order": "none"}, "notes_on_the_results": {"notes": ["In r²SCAN+rVV10 the least direct gap is only 0.49 eV, under our limit of 0.7 eV, below which a response of third order depends strongly on the gap, and may not be converged. So the lines' areas are unsettled, and nothing that rests on them counts as a value.", "Its lines under 50 cm⁻¹ aren't counted among the strongest, in the shares or in the efficiencies. They lie close to the laser's own line, and their areas go nearly as the inverse square of an unsure frequency. As calculated, and in percent of the strongest line above 50 cm⁻¹, the area is 4 at 42 cm⁻¹.", "By the unsettled areas, the line of largest area above 50 cm⁻¹, at 111 cm⁻¹ and of symmetry E, has an efficiency of 1194016 × 10⁻⁹ per cm and steradian, and 54% of the area of all the transverse lines above 50 cm⁻¹. Together, they have 2224885 × 10⁻⁹ per cm and steradian.", "With a least direct gap of only 0.49 eV in r²SCAN+rVV10, the Raman strengths are rough, and in our test a gap of 1.2 eV gave ZnO the wrong strongest line. They grow fast as a gap narrows, so any error in the gap shows in them, and a laser of 2.33 eV that is near the real gap, or above it, gives other strengths, by resonance.", "A separate calculation of its harmonic spectrum, by frozen waves, found no imaginary mode at its own wavevectors."]}, "run_times": {"this_property": ["r²SCAN+rVV10 finite-difference Γ-point phonons with their ground state (5 atoms, 338 k-points): 5 s on one H100 GPU.", "r²SCAN DFPT permittivity and Born charges with their ground state (5 atoms, 338 k-points, further k-points of its own for the field's response): 64 s on 16 vCPUs (AMD EPYC).", "r²SCAN DFPT Raman tensors and χ⁽²⁾ with their ground state (5 atoms, 64 k-points, 2,700-point k-mesh for the density and further k-points of its own for the field's response): 17 min on 16 vCPUs (AMD EPYC).", "Together these used 4.8 vCPU-hours and 5 s of an H100."]}}